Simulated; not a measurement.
{"formula": "OsAs2", "space_group": "Pnnm", "property": "relaxed structure and ground state", "method": {"name": "MS2", "program": "VASP 6.6.1", "in_general": "The crystal is relaxed with density functional theory in VASP, a plane-wave PAW code, using MS2, a meta-GGA functional, with spin. DFT starts from a learned potential's guess (PET-MAD or PET-OMat) where that lies near the starting structure, and from the starting structure too where the guess goes far. A few collinear magnetic orders are tried wherever a moment survives, and the relaxation keeps the starting symmetry unless such an order lowers it. All this is at 0 K, for perfectly ordered crystals, without zero-point energy, spin–orbit coupling, a Hubbard U or long-range dispersion forces. VASP gives the energies, forces and stresses, and our own optimiser moves the atoms and the cell, with the stress corrected for the finite cutoff. In our tests, runs on one structure settled in states up to 0.17 eV per atom apart, and volumes were up to 8% too small."}, "structure": {"cell": {"a": 5.395, "b": 6.167, "c": 2.994}, "sites": [["Os", "2a", 0, 0, 0], ["As", "4g", 0.1691, 0.3656, 0]], "relaxed_in": "MS2", "starting_structure": "a measured one from the Crystallography Open Database", "before_relaxation": {"space_group": "Pnnm", "cell": {"a": 5.412, "b": 6.19, "c": 3.013}, "sites": [["Os", "2a", 0, 0, 0], ["As", "4g", 0.1701, 0.3671, 0]]}}, "values": {"volume_Å3_per_atom": 16.6, "density_g_per_cm3": 11.34, "formation_energy_eV_per_atom": -0.259, "band_gap_eV": 0.75, "least_direct_gap_eV": 1.02, "magnetic_order": "none"}, "measured": ["Measured at an unlisted temperature: a = 5.412 Å, b = 6.190 Å and c = 3.013 Å (Acta Chemica Scandinavica A 31, 253, 1977; COD 9009917). The relaxed volume is 1.3% smaller. In the measured cell, the relaxed fractional coordinates put every atom within 0.02 Å of its measured place."], "notes_on_the_results": {"notes": ["Relaxed OsAs₂: space group Pnnm, 6 atoms in the primitive cell, 16.60 Å³ per atom, 11.34 g/cm³", "Neighbours: Os has 6 As (2 at 2.43 and 4 at 2.47 Å) and 2 Os at 2.99 Å [OsAs₆ octahedron, angles 75 to 105°]. As has 3 Os (1 at 2.43 and 2 at 2.47 Å) and 1 As at 2.47 Å.", "Formation energy: −0.259 eV per atom, from hcp Os (space group P6_3/mmc) and grey As (space group R-3m).", "Magnetism: no moments survive from a start with parallel spins.", "Band gap (MS2): 0.75 eV, indirect, from a point near k = (0, 0.38, 0.18) to a point near k = (0, 0, 0.22). The least direct gap is 1.02 eV, at a point near k = (0.01, 0.25, 0.22). Here k is in the reciprocal axes of the conventional cell."]}, "run_times": {"this_calculation": ["The learned potential PET-MAD, first guess at the structure, which DFT may not use (6 atoms): 12 s on 4 vCPUs (AMD EPYC).", "VASP, MS2 single point, 2 runs (6 atoms): 86 s (54 k-points, spin-polarised, light settings) and 2.2 min (200 k-points) on 4 vCPUs (AMD EPYC).", "The learned potential PET-OMat, finite-difference Hessian to precondition DFT's relaxation, 2 runs (6 atoms): 7 to 9 s each on 4 vCPUs (AMD EPYC).", "VASP, MS2 relaxation (6 atoms, 54 k-points, 4 steps): 4.6 min on 4 vCPUs (AMD EPYC).", "VASP, MS2 relaxation (6 atoms, 200 k-points, 3 steps): 2.5 min on 16 vCPUs (AMD EPYC).", "VASP, MS2 single point with band energies (6 atoms, 200 k-points, bands at 285 k-points): 3.8 min on 16 vCPUs (AMD EPYC).", "Together these used 2.2 vCPU-hours."]}}